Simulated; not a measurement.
{"formula": "Sc3AlO6", "space_group": "Cmc2_1", "property": "Pockels effect", "method": {"name": "r²SCAN perturbation theory for χ⁽²⁾, the Raman tensors, the Born charges and the vibrations at Γ, in a clamped cell at 0 K and at low optical frequency", "program": "The DFT code, with our own scripts for combining those by Veithen, Gonze and Ghosez's formula", "known_error": "In our tests on ten bulk crystals with gaps over 1.5 eV in r²SCAN, a main entry was typically 16% from the measured one and 0.6 to 1.3 times it, but three or four times off against films of AlN and GaN, and other entries were rougher."}, "notes": ["r is in Voigt's notation, with x, y and z along a, b and c. Symmetry gives the entries that aren't listed, and all change sign in the inverted crystal.", "Each largest value is over all polarisations of the light and directions of the field. The field's sense, which isn't given, is the one that makes r positive, and its parts' signs follow that.", "A field E changes the refractive index n by −n³rE/2.", "The remaining notes are on the crystal's structure and ground state.", "The gap in r²SCAN is typically 20 to 30% too narrow, by our tests."], "caution": "The crystal's structure or ground state is in some doubt; see the notes after the results.", "values": {"largest_r_pm_per_V": 1.89, "largest_n3r_pm_per_V": 16.3, "largest_n3r_over_the_permittivity_along_the_field_pm_per_V": 1.02, "of_the_largest_r": {"light_polarised": "along c", "field": "along c", "electrons_part_pm_per_V": 0.49, "ions_part_pm_per_V": 1.39, "clamped_permittivity_along_the_field": 16.0, "vibrations_that_give_most": [{"frequency_cm-1": 195, "part_pm_per_V": 0.46, "kinetic_energy": "43% on Sc, 40% on O and 17% on Al"}, {"frequency_cm-1": 408, "part_pm_per_V": 0.38, "kinetic_energy": "52% on O and 43% on Sc"}, {"frequency_cm-1": 231, "part_pm_per_V": 0.33, "kinetic_energy": "65% on Sc, 22% on O and 14% on Al"}]}, "r_pm_per_V": {"r33": 1.89, "r23": -0.87, "r51": -0.78, "r13": -0.51, "r42": -0.15}, "electrons_parts_pm_per_V": {"r33": 0.49, "r23": -0.1, "r51": -0.26, "r13": -0.26, "r42": -0.1}, "ions_parts_pm_per_V": {"r33": 1.39, "r23": -0.77, "r51": -0.52, "r13": -0.25, "r42": -0.05}, "refractive_indices_for_light_polarised": {"along a": 2.056, "along b": 2.023, "along c": 2.052}}, "structure": {"cell": {"a": 8.264, "b": 10.385, "c": 5.065}, "sites": [["Sc", "4a", 0, 0.1003, 0], ["Sc", "8b", 0.192, 0.3962, 0.0557], ["Al", "4a", 0, 0.3023, 0.585], ["O", "4a", 0, 0.2861, 0.2408], ["O", "4a", 0, 0.4574, 0.7288], ["O", "8b", 0.1595, 0.2305, 0.7631], ["O", "8b", 0.1618, 0.0227, 0.2779]], "relaxed_in": "r²SCAN", "starting_structure": "a calculated one from the Alexandria database"}, "ground_state": {"method": "r²SCAN", "program": "dft", "energy_above_hull_meV_per_atom": 73, "magnetic_order": "none"}, "notes_on_the_results": {"notes": ["The electrons' response keeps r²SCAN's own gap, which is about 4.7 eV on its k-mesh, though a mesh can miss the band edges. The cell is clamped, as above its acoustic resonances, so the part that a piezoelectric strain adds is left out.", "The product n³r is largest for about the same light and field as r.", "The ratio of n³r to the clamped permittivity along the field is largest for about the same light and field as r.", "The remaining notes are on the crystal's structure and ground state.", "The crystal lies 73 meV per atom above another structure of this formula, one from Alexandria in space group R-3."]}, "run_times": {"this_property": ["r²SCAN DFPT Raman tensors and χ⁽²⁾ with their ground state (20 atoms, 3×3×3 k-mesh, 36-point k-mesh for the density and further k-points of its own for the field's response): 66 s on 16 vCPUs (Intel Xeon).", "r²SCAN DFPT Γ-point phonons, permittivity and Born charges with their ground state (20 atoms, 48 k-points, further k-points of its own for the field's response): 32 s on 16 vCPUs (AMD EPYC).", "Together these used 26 vCPU-minutes."]}}